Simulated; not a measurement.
{"molecule": "TaCl4(OAc)", "what": "The cross section and rate for the ionisation of (acetato)tetrachlorotantalum by electrons, with its polarisability, in the gas", "formula": "C2H3Cl4O2Ta", "ligands": {"OAc": "acetato"}, "about": "Each species is calculated as one molecule in vacuum, in its lowest form found. Molecules are chosen to fill series, and some have never been made.", "series": ["The ions of TaCl4X, in the gas"], "method": {"structure": "The lowest form found of the neutral, a singlet, from starts that the learned potential OrbMol-v2 proposed. It was relaxed in ωB97X-D3(BJ), in PySCF.", "cross_section": "The binary-encounter-Bethe (BEB) model of Kim and Rudd (Phys. Rev. A 50, 3954), a formula with no fitted constant, on the binding and kinetic energies of Hartree–Fock orbitals from PySCF 2.15.1. Those are in def2-TZVP. The level with the largest share (73%) of the orbital that ωB97X-D3(BJ)'s ion lacks is moved to ωB97M-V's vertical ionisation energy, as is any that lies above that, and the others keep Hartree–Fock's energies, which are often too deep. The rates depend strongly on those levels, so they're rougher than the peak. It's the total over all the ions that a collision gives, but leaves out excitation followed by autoionisation. Orbitals of like energies are listed together. Atoms beyond Ne have that basis uncontracted, and SBKJC core potentials, after Huo and Kim (Chem. Phys. Lett. 319, 576). Ionisation from those cores is left out.", "on_G₀W₀'s_levels": "The same sum, on ωB97X-D3(BJ)'s orbitals in that basis, with their binding energies from PySCF's G₀W₀ (density-fitted, by analytic continuation), and with no level moved. Each estimates a band of the photoelectron spectrum, without spin–orbit coupling, though beyond about 20 eV a real band often breaks up into satellites. Levels that DFT puts deeper than 40 eV only keep DFT's energies, and are marked so. A level's make-up is Löwdin's, in the free atoms' orbitals.", "dipole_and_polarisability": "ωB97M-V without its VV10 term, in PySCF, with all electrons in x2c-TZVPPall and diffuse functions. The polarisability is the electronic part alone, from the dipole in small static fields."}, "checks_against_measurements": ["On 1 measured peak cross section of a transition metal's compound, BEB on Hartree–Fock's levels is off by 0.30 Å² (2.0%), but that is too few to judge. BEB on G₀W₀'s levels is off by 9.7%.", "The rates, and the cross sections away from the peak, aren't checked.", "On 23 measured first photoelectron bands of transition metals' compounds (mostly closed shells), G₀W₀ is off by a mean of 0.25 eV (2.6%) and at most 0.7 eV, which passes the limit of 5% that was set beforehand. Their deeper levels aren't checked.", "On 16 measured polarisabilities (of hydrides, halides, three metallocenes and OsO4), ωB97M-V is off by a mean of 0.31 Å³ (3.6%), which passes the limit of 6% that was set beforehand, as do its trends. It had no case like this one, so this counts as unchecked."], "vertical_ionisation_energy_eV": {"ωB97M-V": 11.12, "PBE0-D3(BJ)": 10.61, "r²SCAN-D4": 10.27, "B2GP-PLYP-D3(BJ)": 11.07}, "Hartree–Fock_orbitals_[binding_eV,kinetic_eV,electrons]": [[12.1, 27.3, 2, "moved to the ionisation energy"], [12.2, 25.7, 2], [12.6, 25.3, 4], [13.1, 25.9, 2], [13.2, 28.9, 2], [13.9, 45.3, 2], [14.2, 46.2, 2], [14.3, 23.0, 4], [14.6, 42.2, 2], [15.2, 35.9, 2], [15.7, 29.9, 2], [15.7, 43.4, 2], [16.3, 31.7, 4], [16.6, 32.6, 2], [19.2, 40.1, 2], [20.0, 47.5, 2], [20.3, 55.0, 2], [22.4, 60.8, 2], [28.9, 39.3, 2], [29.4, 15.9, 4], [30.1, 15.7, 4], [37.7, 77.6, 2], [41.2, 67.4, 2], [53.8, 46.7, 6], [93.0, 36.3, 2], [309.1, 436.0, 4], [561.0, 794.4, 4]], "BEB_cross_section_Å²": {"12 eV": 0.098, "15 eV": 1.57, "20 eV": 6.21, "30 eV": 13.3, "50 eV": 19.5, "70 eV": 21.2, "100 eV": 21.0, "200 eV": 17.0, "500 eV": 10.1, "1000 eV": 6.16}, "its_peak": {"eV": 80, "Å²": 21.3}, "BEB_rate_coefficient_for_Maxwellian_electrons_m³_per_s": {"kT = 2 eV": {"value": 2.2e-16, "with_the_methods'_highest_and_lowest_ionisation_energies": [2.2e-16, 2.7e-16]}, "kT = 3 eV": {"value": 2.5e-15, "with_the_methods'_highest_and_lowest_ionisation_energies": [2.5e-15, 2.8e-15]}, "kT = 5 eV": {"value": 2.1e-14, "with_the_methods'_highest_and_lowest_ionisation_energies": [2.1e-14, 2.2e-14]}, "kT = 10 eV": {"value": 1.3e-13, "with_the_methods'_highest_and_lowest_ionisation_energies": [1.3e-13, 1.3e-13]}}, "on_G₀W₀'s_levels": {"G₀W₀_levels_[binding_eV,kinetic_eV,electrons,make-up]": [[11.2, 29.2, 2, "92% Cl 3p"], [11.3, 26.1, 2, "98% Cl 3p"], [11.6, 27.8, 4, "91% Cl 3p"], [12.1, 34.0, 2, "77% Cl 3p, 21% O 2p"], [12.2, 29.8, 2, "84% Cl 3p"], [12.4, 53.9, 2, "72% O 2p, 26% Cl 3p"], [12.5, 47.5, 2, "49% O 2p, 47% Cl 3p"], [13.1, 28.5, 2, "67% Cl 3p, 20% Ta 5d"], [13.1, 41.2, 2, "51% Cl 3p, 33% O 2p"], [13.2, 23.5, 2, "83% Cl 3p"], [13.8, 28.6, 2, "56% Cl 3p, 25% Ta 5d"], [14.0, 36.8, 2, "61% Cl 3p, 20% O 2p"], [14.2, 31.4, 2, "59% Cl 3p, 23% Ta 5d"], [14.7, 28.0, 2, "65% Cl 3p"], [15.1, 31.8, 2, "44% C 2p, 27% H 1s"], [15.5, 32.7, 2, "52% C 2p, 32% H 1s"], [17.2, 38.8, 2, "42% C 2p, 41% O 2p"], [17.5, 49.6, 2, "45% O 2p, 31% C 2p"], [17.9, 54.6, 2, "58% O 2p"], [19.6, 59.4, 2, "40% O 2p"], [24.6, 16.0, 4, "91% Cl 3s"], [25.1, 15.8, 4, "87% Cl 3s"], [25.3, 40.0, 2, "47% C 2s, 22% H 1s"], [31.5, 78.9, 2, "68% O 2s, 26% C 2p"], [34.7, 67.6, 2, "52% O 2s, 24% C 2s"], [48.4, 46.6, 6, "98% Ta 5p", "DFT's"], [83.0, 36.7, 2, "98% Ta 5s", "DFT's"], [282.7, 435.5, 4, "99% C 1s", "DFT's"], [524.4, 793.8, 4, "100% O 1s", "DFT's"]], "BEB_cross_section_Å²": {"12 eV": 0.232, "15 eV": 2.88, "20 eV": 8.63, "30 eV": 16.7, "50 eV": 23.5, "70 eV": 25.0, "100 eV": 24.4, "200 eV": 19.5, "500 eV": 11.5, "1000 eV": 6.96}, "its_peak": {"eV": 76, "Å²": 25.1}, "BEB_rate_coefficient_for_Maxwellian_electrons_m³_per_s": {"kT = 2 eV": 3.8e-16, "kT = 3 eV": 3.9e-15, "kT = 5 eV": 2.9e-14, "kT = 10 eV": 1.6e-13}, "agreement": "Its first level, at 11.18 eV, is within 1% of ωB97M-V's vertical ionisation energy. Its peak is 18% above that on Hartree–Fock's levels, and its rate at kT = 3 eV is 53% above theirs."}, "in_ωB97M-V": {"dipole_moment_D": 3.39, "mean_polarisability_Å³": 19.4}, "atoms_in_ωB97X-D3(BJ)_Å": "Ta 0.000 0.000 0.000; Cl 0.106 2.261 0.510; Cl 0.186 0.378 -2.231; Cl -0.454 -2.253 -0.300; Cl 2.078 -0.402 0.820; O -1.009 -0.210 1.882; C -2.140 0.040 1.356; C -3.390 0.114 2.156; O -2.126 0.252 0.100; H -4.242 -0.178 1.545; H -3.523 1.156 2.464; H -3.303 -0.506 3.046", "run_times": ["ωB97X-D3(BJ) relaxations of a neutral species, with its vibrations, and its single points in four functionals and with spin–orbit coupling, and its ions at that structure, its Hartree–Fock orbitals and its dipole in small fields, in PySCF (12 atoms): 2,674 s on 8 vCPUs (AMD EPYC).", "ωB97X-D3(BJ) single points of a neutral and its cation, with the neutral's Hartree–Fock orbitals and G0W0 levels, in PySCF (12 atoms): 283 s on 8 vCPUs (AMD EPYC)."]}